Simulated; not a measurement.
{"formula": "Mg14FeGa", "space_group": "Amm2", "property": "magnetic ground state among collinear orders", "method": {"name": "r²SCAN", "program": "dft", "known_error": "On metals of V to Ni other than oxides and halides in our tests, it told rightly whether a magnet has a net moment or is an antiferromagnet in 82 of 96, made strong magnets' net moments 14% too large on average, and gave moments to 13 of 22 that have no magnetic order. Its competing phases and elements may have used any of our builds. Put on one zero, their energies agreed within 0.13 meV per atom in nine of ten, but about one magnetic run in fifty ended in another state."}, "notes": ["The moments are spins alone, and a site's is that within a sphere whose radius is about 0.4 of its atom's shortest bond.", "r²SCAN puts the magnetic metals Cr, Fe and Co too low in energy beside many of their compounds, so one that has been made can seem unstable, most of all where that element is among its competing phases.", "Plain r²SCAN's moments in the antiferromagnetic metals that we tested were about right where the measured ones are large, but 1 to 2 μB too high where those are about 2 μB or less. Plain r²SCAN also gives moments, small or large, to many metals that have no magnetic order."], "caution": "Some of these results are doubtful; see the notes after them.", "values": {"magnetic_order": "antiferromagnetic", "kind_of_order_is_decided_in_this_method": true, "net_moment_μB_per_formula_unit": 0.0, "site_moments_μB": {"Fe": [3.04, -3.04]}, "list_of_orders": [{"order": "the ground state's order (spins opposed in none of the Fe–Fe pairs at 6.23 Å and all at 9.99 Å)", "energy_meV_per_magnetic_atom": -15.9}, {"order": "parallel spins", "energy_meV_per_magnetic_atom": 0}, {"order": "spins opposed in all of the Fe–Fe pairs at 6.23 Å and none at 9.99 Å", "energy_meV_per_magnetic_atom": 16.4}, {"order": "spins opposed in all of the Fe–Fe pairs at 6.23 Å and all at 9.99 Å", "energy_meV_per_magnetic_atom": 18.6}]}, "structure": {"cell": {"a": 10.008, "b": 6.309, "c": 10.693}, "sites": [["Mg", "2a", 0, 0, 0], ["Mg", "2a", 0, 0, 0.5007], ["Mg", "4c", 0.2514, 0, 0.6721], ["Mg", "4c", 0.2533, 0, 0.1684], ["Mg", "4d", 0, 0.2491, 0.2535], ["Mg", "4e", 0.5, 0.251, 0.7422], ["Mg", "8f", 0.2685, 0.2476, 0.9254], ["Fe", "2b", 0.5, 0, 0.9939], ["Ga", "2b", 0.5, 0, 0.5009]], "relaxed_in": "r²SCAN", "starting_structure": "a calculated one from the Alexandria database"}, "ground_state": {"method": "r²SCAN", "program": "dft", "energy_above_hull_meV_per_atom": 88}, "notes_on_the_results": {"notes": ["By their coarse meshes of k-points, the list's energies can be several meV off.", "Spins are parallel out to 6.31 Å, and opposed in all of the Fe–Fe pairs at 10.01 Å and in none at 10.69 Å. The spins form alternating (100) layers, 10.0 Å apart. With its spins parallel, the net moment is 2.69 μB per formula unit, which counts the spin outside the spheres too.", "This is the lowest state found from seven collinear starts. The list's distances and energies, per Fe, are from rougher runs with fewer k-points, on the structure relaxed from parallel spins. With the two compared states relaxed and with the full k-points, this state lies 14.0 meV per Fe below parallel spins. The list leaves out further states, from +43 up."]}}